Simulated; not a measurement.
{"formula": "FeV3(PO4)6", "space_group": "R3", "property": "infrared spectrum", "method": {"name": "r²SCAN+U (U = 2.5 eV on Fe and 1 eV on V), from the harmonic vibrations at Γ and the Born charges, with those charges from Berry phases, and with the electronic permittivity in HSE06", "program": "dft", "known_error": "In our tests of r²SCAN on 200 measured infrared and Raman lines of 41 crystals, half of the frequencies were within 1.6% and nine in ten within 7%, soft ones worst, but no intensity was compared with a measurement; none of those tests was on a magnet."}, "notes": ["In our tests HSE06's electronic permittivity was 5% below the measured one in MnO, and 7 to 25% below PBEsol+U's in four oxides.", "By symmetry, the optical modes are 33A + 33E, seen in both Raman and infrared spectra.", "Only a few kinds of bond are examined in naming a mode's motion, so it may also stretch others.", "The lines are at their harmonic, transverse frequencies. Stability away from Γ wasn't calculated. Intensities are areas, averaged over directions and for a mole of the formula as it's written. A relative one has the largest as 100. Brackets give the direction of the field that is absorbed. Only the main shares of the kinetic energy are given.", "The remaining notes are on the crystal's structure and ground state.", "In our tests on oxides, the gap in r²SCAN with a U missed measured ones by 0.5 eV on average, and was about as often too wide as too narrow.", "r²SCAN+U can choose the wrong magnetic order, or give one to a crystal that really has none."], "caution": "The crystal's structure or ground state is in some doubt; see the notes after the results.", "values": {"infrared_active_lines": 66, "strongest_line_cm-1": 886, "its_intensity_km_per_mol": 11752, "total_intensity_km_per_mol": 74029, "highest_polar_longitudinal_frequency_cm-1": 1255, "lines": [{"frequency_cm-1": 64, "symmetry": "E (⊥ c)", "relative_intensity": 0, "raman_active": true, "kinetic_energy": "O 91%", "motion": "turns PO₄ groups"}, {"frequency_cm-1": 121, "symmetry": "E (⊥ c)", "relative_intensity": 0, "raman_active": true, "kinetic_energy": "O 84%"}, {"frequency_cm-1": 123, "symmetry": "A (∥ c)", "relative_intensity": 0, "raman_active": true, "kinetic_energy": "O 82%", "motion": "turns PO₄ groups"}, {"frequency_cm-1": 145, "symmetry": "E (⊥ c)", "relative_intensity": 0, "raman_active": true, "kinetic_energy": "O 80%, P 16%", "motion": "shifts PO₄ groups"}, {"frequency_cm-1": 148, "symmetry": "A (∥ c)", "relative_intensity": 0, "raman_active": true, "kinetic_energy": "O 56%, V 23%, P 20%"}, {"frequency_cm-1": 160, "symmetry": "A (∥ c)", "relative_intensity": 0, "raman_active": true, "kinetic_energy": "O 50%, P 25%, Fe 15%", "motion": "shifts PO₄ groups"}, {"frequency_cm-1": 164, "symmetry": "E (⊥ c)", "relative_intensity": 0, "raman_active": true, "kinetic_energy": "O 46%, Fe 24%, V 17%"}, {"frequency_cm-1": 166, "symmetry": "A (∥ c)", "relative_intensity": 0, "raman_active": true, "kinetic_energy": "O 73%", "motion": "turns PO₄ groups"}, {"frequency_cm-1": 175, "symmetry": "E (⊥ c)", "relative_intensity": 2, "raman_active": true, "kinetic_energy": "O 46%, V 32%, P 21%"}, {"frequency_cm-1": 187, "symmetry": "A (∥ c)", "relative_intensity": 3, "raman_active": true, "kinetic_energy": "O 58%, P 24%"}, {"frequency_cm-1": 193, "symmetry": "A (∥ c)", "relative_intensity": 0, "raman_active": true, "kinetic_energy": "O 80%", "motion": "turns PO₄ groups"}, {"frequency_cm-1": 195, "symmetry": "E (⊥ c)", "relative_intensity": 4, "raman_active": true, "kinetic_energy": "O 47%, V 20%, P 19%"}, {"frequency_cm-1": 221, "symmetry": "A (∥ c)", "relative_intensity": 0, "raman_active": true, "kinetic_energy": "O 88%", "motion": "turns PO₄ groups"}, {"frequency_cm-1": 234, "symmetry": "E (⊥ c)", "relative_intensity": 0, "raman_active": true, "kinetic_energy": "O 77%"}, {"frequency_cm-1": 240, "symmetry": "E (⊥ c)", "relative_intensity": 11, "raman_active": true, "kinetic_energy": "O 77%"}, {"frequency_cm-1": 252, "symmetry": "A (∥ c)", "relative_intensity": 16, "raman_active": true, "kinetic_energy": "O 73%, V 15%"}, {"frequency_cm-1": 257, "symmetry": "E (⊥ c)", "relative_intensity": 40, "raman_active": true, "kinetic_energy": "O 69%, V 22%"}, {"frequency_cm-1": 262, "symmetry": "A (∥ c)", "relative_intensity": 16, "raman_active": true, "kinetic_energy": "O 62%, Fe 20%"}, {"frequency_cm-1": 278, "symmetry": "A (∥ c)", "relative_intensity": 14, "raman_active": true, "kinetic_energy": "O 74%, V 22%"}, {"frequency_cm-1": 279, "symmetry": "E (⊥ c)", "relative_intensity": 15, "raman_active": true, "kinetic_energy": "O 82%"}, {"frequency_cm-1": 287, "symmetry": "A (∥ c)", "relative_intensity": 12, "raman_active": true, "kinetic_energy": "O 73%"}, {"frequency_cm-1": 294, "symmetry": "E (⊥ c)", "relative_intensity": 9, "raman_active": true, "kinetic_energy": "O 80%"}, {"frequency_cm-1": 299, "symmetry": "E (⊥ c)", "relative_intensity": 47, "raman_active": true, "kinetic_energy": "O 76%"}, {"frequency_cm-1": 317, "symmetry": "A (∥ c)", "relative_intensity": 11, "raman_active": true, "kinetic_energy": "O 66%, Fe 17%, V 15%"}, {"frequency_cm-1": 326, "symmetry": "E (⊥ c)", "relative_intensity": 8, "raman_active": true, "kinetic_energy": "O 90%"}, {"frequency_cm-1": 328, "symmetry": "A (∥ c)", "relative_intensity": 0, "raman_active": true, "kinetic_energy": "O 76%, V 21%"}, {"frequency_cm-1": 342, "symmetry": "E (⊥ c)", "relative_intensity": 12, "raman_active": true, "kinetic_energy": "O 66%, V 19%"}, {"frequency_cm-1": 357, "symmetry": "A (∥ c)", "relative_intensity": 2, "raman_active": true, "kinetic_energy": "O 83%"}, {"frequency_cm-1": 368, "symmetry": "A (∥ c)", "relative_intensity": 0, "raman_active": true, "kinetic_energy": "O 82%, P 17%", "motion": "shifts PO₄ groups"}, {"frequency_cm-1": 372, "symmetry": "E (⊥ c)", "relative_intensity": 17, "raman_active": true, "kinetic_energy": "O 76%, V 16%"}, {"frequency_cm-1": 383, "symmetry": "E (⊥ c)", "relative_intensity": 3, "raman_active": true, "kinetic_energy": "O 84%", "motion": "bends PO₄ groups"}, {"frequency_cm-1": 412, "symmetry": "E (⊥ c)", "relative_intensity": 0, "raman_active": true, "kinetic_energy": "O 90%", "motion": "bends PO₄ groups"}, {"frequency_cm-1": 427, "symmetry": "E (⊥ c)", "relative_intensity": 2, "raman_active": true, "kinetic_energy": "O 78%, V 17%", "motion": "bends PO₄ groups"}, {"frequency_cm-1": 427, "symmetry": "A (∥ c)", "relative_intensity": 0, "raman_active": true, "kinetic_energy": "O 97%", "motion": "bends PO₄ groups"}, {"frequency_cm-1": 445, "symmetry": "A (∥ c)", "relative_intensity": 1, "raman_active": true, "kinetic_energy": "O 95%", "motion": "bends PO₄ groups"}, {"frequency_cm-1": 447, "symmetry": "E (⊥ c)", "relative_intensity": 1, "raman_active": true, "kinetic_energy": "O 90%", "motion": "bends PO₄ groups"}, {"frequency_cm-1": 462, "symmetry": "A (∥ c)", "relative_intensity": 1, "raman_active": true, "kinetic_energy": "O 92%", "motion": "bends PO₄ groups"}, {"frequency_cm-1": 494, "symmetry": "A (∥ c)", "relative_intensity": 2, "raman_active": true, "kinetic_energy": "O 64%, V 29%"}, {"frequency_cm-1": 520, "symmetry": "E (⊥ c)", "relative_intensity": 2, "raman_active": true, "kinetic_energy": "O 59%, P 38%", "motion": "bends PO₄ groups"}, {"frequency_cm-1": 540, "symmetry": "A (∥ c)", "relative_intensity": 0, "raman_active": true, "kinetic_energy": "O 62%, P 36%", "motion": "bends PO₄ groups"}, {"frequency_cm-1": 542, "symmetry": "E (⊥ c)", "relative_intensity": 1, "raman_active": true, "kinetic_energy": "O 54%, P 43%", "motion": "bends PO₄ groups"}, {"frequency_cm-1": 545, "symmetry": "A (∥ c)", "relative_intensity": 0, "raman_active": true, "kinetic_energy": "O 46%, P 38%, V 15%", "motion": "bends PO₄ groups"}, {"frequency_cm-1": 562, "symmetry": "E (⊥ c)", "relative_intensity": 6, "raman_active": true, "kinetic_energy": "O 62%, P 30%", "motion": "bends PO₄ groups"}, {"frequency_cm-1": 571, "symmetry": "A (∥ c)", "relative_intensity": 0, "raman_active": true, "kinetic_energy": "O 59%, P 38%", "motion": "bends PO₄ groups"}, {"frequency_cm-1": 590, "symmetry": "E (⊥ c)", "relative_intensity": 3, "raman_active": true, "kinetic_energy": "O 54%, P 31%", "motion": "bends PO₄ groups"}, {"frequency_cm-1": 600, "symmetry": "A (∥ c)", "relative_intensity": 0, "raman_active": true, "kinetic_energy": "O 56%, P 32%", "motion": "bends PO₄ groups"}, {"frequency_cm-1": 612, "symmetry": "A (∥ c)", "relative_intensity": 10, "raman_active": true, "kinetic_energy": "O 57%, P 37%", "motion": "bends PO₄ groups"}, {"frequency_cm-1": 621, "symmetry": "E (⊥ c)", "relative_intensity": 2, "raman_active": true, "kinetic_energy": "O 54%, P 32%", "motion": "bends PO₄ groups"}, {"frequency_cm-1": 649, "symmetry": "E (⊥ c)", "relative_intensity": 1, "raman_active": true, "kinetic_energy": "O 58%, P 27%", "motion": "bends PO₄ groups"}, {"frequency_cm-1": 663, "symmetry": "A (∥ c)", "relative_intensity": 0, "raman_active": true, "kinetic_energy": "O 60%, P 24%, V 16%", "motion": "bends PO₄ groups"}, {"frequency_cm-1": 851, "symmetry": "E (⊥ c)", "relative_intensity": 57, "raman_active": true, "kinetic_energy": "O 67%, P 32%", "motion": "stretches P–O antisymmetrically"}, {"frequency_cm-1": 886, "symmetry": "E (⊥ c)", "relative_intensity": 100, "raman_active": true, "kinetic_energy": "O 68%, P 31%", "motion": "stretches P–O antisymmetrically"}, {"frequency_cm-1": 895, "symmetry": "A (∥ c)", "relative_intensity": 72, "raman_active": true, "kinetic_energy": "O 62%, P 35%", "motion": "stretches P–O antisymmetrically"}, {"frequency_cm-1": 926, "symmetry": "E (⊥ c)", "relative_intensity": 41, "raman_active": true, "kinetic_energy": "O 67%, P 32%", "motion": "stretches P–O antisymmetrically"}, {"frequency_cm-1": 929, "symmetry": "A (∥ c)", "relative_intensity": 0, "raman_active": true, "kinetic_energy": "O 63%, P 35%", "motion": "stretches P–O antisymmetrically"}, {"frequency_cm-1": 952, "symmetry": "E (⊥ c)", "relative_intensity": 0, "raman_active": true, "kinetic_energy": "O 66%, P 32%", "motion": "stretches P–O antisymmetrically"}, {"frequency_cm-1": 1029, "symmetry": "E (⊥ c)", "relative_intensity": 0, "raman_active": true, "kinetic_energy": "O 90%", "motion": "stretches P–O"}, {"frequency_cm-1": 1039, "symmetry": "A (∥ c)", "relative_intensity": 12, "raman_active": true, "kinetic_energy": "O 91%", "motion": "stretches P–O"}, {"frequency_cm-1": 1054, "symmetry": "E (⊥ c)", "relative_intensity": 11, "raman_active": true, "kinetic_energy": "O 92%", "motion": "stretches P–O"}, {"frequency_cm-1": 1082, "symmetry": "A (∥ c)", "relative_intensity": 0, "raman_active": true, "kinetic_energy": "O 97%", "motion": "stretches P–O"}, {"frequency_cm-1": 1128, "symmetry": "E (⊥ c)", "relative_intensity": 7, "raman_active": true, "kinetic_energy": "O 66%, P 34%", "motion": "stretches P–O antisymmetrically"}, {"frequency_cm-1": 1137, "symmetry": "A (∥ c)", "relative_intensity": 13, "raman_active": true, "kinetic_energy": "O 67%, P 32%", "motion": "stretches P–O antisymmetrically"}, {"frequency_cm-1": 1143, "symmetry": "E (⊥ c)", "relative_intensity": 29, "raman_active": true, "kinetic_energy": "O 65%, P 34%", "motion": "stretches P–O antisymmetrically"}, {"frequency_cm-1": 1160, "symmetry": "A (∥ c)", "relative_intensity": 0, "raman_active": true, "kinetic_energy": "O 70%, P 29%", "motion": "stretches P–O antisymmetrically"}, {"frequency_cm-1": 1181, "symmetry": "A (∥ c)", "relative_intensity": 9, "raman_active": true, "kinetic_energy": "O 73%, P 27%", "motion": "stretches P–O antisymmetrically"}, {"frequency_cm-1": 1245, "symmetry": "A (∥ c)", "relative_intensity": 0, "raman_active": true, "kinetic_energy": "O 64%, P 36%", "motion": "stretches P–O antisymmetrically"}]}, "structure": {"cell": {"a": 8.319, "c": 21.495}, "sites": [["Fe", "3a", 0, 0, 0.0007], ["V", "3a", 0, 0, 0.2222], ["V", "3a", 0, 0, 0.4995], ["V", "3a", 0, 0, 0.7186], ["P", "9b", 0.0499, 0.3868, 0.7762], ["P", "9b", 0.0594, 0.6726, 0.2771], ["O", "9b", -0.0186, 0.8115, 0.5503], ["O", "9b", 0.0638, 0.209, 0.7649], ["O", "9b", 0.07, 0.2199, 0.0554], ["O", "9b", 0.0043, 0.8246, 0.2707], ["O", "9b", 0.1419, 0.4927, 0.1194], ["O", "9b", 0.1828, 0.7419, 0.6169], ["O", "9b", 0.1561, 0.4745, 0.8365], ["O", "9b", 0.1937, 0.7334, 0.3327]], "relaxed_in": "r²SCAN+U (U = 2.5 eV on Fe and 1 eV on V)", "starting_structure": "a calculated one from the Materials Project"}, "ground_state": {"method": "r²SCAN+U", "program": "dft", "energy_above_hull_meV_per_atom": 38, "magnetic_order": "ferromagnetic", "kind_of_order_is_decided_in_this_method": false}, "notes_on_the_results": {"notes": ["The Born charges, as means over directions and each element's atoms, are 4.71 for Fe, 7.68 for V, 5.33 for P and −2.49 for O. A line's dipole needn't follow from the mean Born charges, since their principal values run from 3.13 to 7.10 for P and from −6.23 to −0.90 for O.", "The remaining notes are on the crystal's structure and ground state.", "The magnetic order is undecided, since the lowest states are too close to rank with confidence. The spins lie 8.3 Å or more apart and hardly couple, so they would be paramagnetic at all but the lowest temperatures.", "The gap depends on the order: in r²SCAN+U and on the same k-points, another state, with opposed spins and no net moment, has a gap that is 0.06 eV wider."]}, "run_times": {"this_property": ["r²SCAN+U finite-difference Γ-point phonons with their ground state (34 atoms, 50 k-points, spin-polarised): 39 min on 16 vCPUs (Intel Xeon).", "r²SCAN+U single point with Berry-phase polarisation, 69 runs (34 atoms, 4×4×4 k-mesh, spin-polarised): 25 s to 1.8 min each on 16 vCPUs, summing to 74 min.", "HSE06 single point (34 atoms, 16 k-points, spin-polarised): 89 s on 16 vCPUs (Intel Xeon).", "HSE06 DFPT permittivity and Born charges with their ground state (34 atoms, 16 k-points, further k-points of its own for the field's response, spin-polarised): 12 min on 32 vCPUs (Intel Xeon).", "Together these used 37 vCPU-hours."]}}